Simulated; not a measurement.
{"formula": "EuMnNH2", "space_group": "P4/mmm", "property": "Bader charges", "method": {"name": "r²SCAN, with Bader's analysis of the density", "program": "our DFT code", "known_error": "In our tests on over 100 crystals, our DFT code's and VASP's mean charges of an element differed by 0.01 e in the median, and by about 0.3 e at most, in perchlorates, where our DFT code's match a calculation with all the electrons."}, "notes": ["A Bader charge is not an oxidation state: in a salt it's usually smaller, and in an alloy it also counts how the atoms share the space.", "Our own script averages the atoms' charges, and gives any maximum of the density on a bond between two like atoms of a non-metal or metalloid to those atoms.", "Electrons between the atoms, as in an electride, count as an atom's unless the density has a maximum there.", "The remaining notes are on the crystal's structure and ground state.", "r²SCAN can make the volume of a compound of divalent Eu 5% too small.", "r²SCAN can give a metal moments that are too large, or that the real one lacks, and can choose the wrong order."], "caution": "The crystal's structure or ground state is in some doubt; see the notes after the results.", "values": {"mean_charges_e": {"Eu": 1.56, "Mn": 1.11, "N": -1.58, "H": -0.54}, "mean_basin_volumes_Å3": {"Eu": 16.4, "Mn": 9.8, "N": 12.4, "H": 6.3}}, "structure": {"cell": {"a": 3.649, "c": 3.833}, "sites": [["Eu", "1a", 0, 0, 0], ["Mn", "1d", 0.5, 0.5, 0.5], ["N", "1c", 0.5, 0.5, 0], ["H", "2e", 0, 0.5, 0.5]], "relaxed_in": "r²SCAN", "starting_structure": "a calculated one, made by putting other elements into a structure from the Materials Project or the Crystallography Open Database and relaxing it with the learned potential PET-OMat"}, "ground_state": {"method": "r²SCAN", "program": "our DFT code", "energy_above_hull_meV_per_atom": 0, "magnetic_order": "antiferromagnetic"}, "notes_on_the_results": {"notes": ["The remaining notes are on the crystal's structure and ground state.", "In its magnetic order, a distortion shifts atoms by up to 0.01 Å, which is averaged out in the structure that is given.", "r²SCAN puts europium's filled 4f states too high, which often closes a gap. In that functional the crystal's electrons nearly fill whole bands, so the real one may well be a semiconductor."]}, "run_times": {"this_property": ["Our DFT code, r²SCAN single point with Bader charges (20 atoms, 490 k-points, spin-polarised): 35 s on 16 vCPUs (Intel Xeon)."]}}